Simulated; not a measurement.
{"formula": "Ca2LaNbO6", "space_group": "R3", "property": "point defect", "of": {"defect": "W on Nb's site"}, "method": {"name": "r²SCAN supercell at one k-point, searched from several starting structures in PBEsol, relaxed in VASP, given its energies by single points in our DFT code, corrected for its size, and set against HSE06's band edges", "program": "VASP 6.6.1 for the supercells' structures, with our DFT code for their energies, our DFT code for the band edges and the permittivity, and pydefect 0.10.1 for the correction", "known_error": "Twenty donors' levels were 0.15 eV from measured ones on average, but the seven deeper than 0.1 eV were 0.4 off and the worst 1.4; formation energies were 0.5 eV off for Schottky and Frenkel pairs, nearly all in halides, and a like calculation of neutral oxygen vacancies was 0.8 eV off. All those tests but the oxygen vacancies' had VASP's energies for the supercells, and not our DFT code's. The cells weren't relaxed again in our DFT code, which would usually change the energies only slightly. A capture's relaxation and emission peak are more sensitive to that."}, "notes": ["Where W has a partly filled d or f shell, its levels are less sure, since r²SCAN misplaces such a shell.", "Spin–orbit coupling is left out, though it is strong in the 5d shell of W, so any level or spin that involves that shell is less sure.", "The remaining notes are on the crystal's structure and ground state.", "The crystal lies 60 meV per atom above another structure of this formula, one built by analogy with a form of Ca₂NdNbO₆, in space group Pc.", "In a wide-gap oxide of Ti, V, Nb, Ta, Mo or W, the gap in r²SCAN is typically 0 to 15% below the measured edge of absorption, by our tests."], "caution": "Some of these results are doubtful; see the notes after them.", "structure": {"cell": {"a": 5.771, "c": 14.967}, "sites": [["Ca", "3a", 0, 0, 0], ["Ca", "3a", 0, 0, 0.4956], ["La", "3a", 0, 0, 0.2241], ["Nb", "3a", 0, 0, 0.71], ["O", "9b", 0.0163, 0.3926, 0.4383], ["O", "9b", 0.066, 0.6712, 0.2839]], "relaxed_in": "r²SCAN", "starting_structure": "a calculated one from the Alexandria database"}, "values": {"host_band_gap_eV": 5.32, "stable_charges": [1, 0, -1, -2], "transition_levels": [{"charges": "+1/0", "above_valence_band_eV": 4.14, "below_conduction_band_eV": 1.18}, {"charges": "0/-1", "above_valence_band_eV": 4.57, "below_conduction_band_eV": 0.76}, {"charges": "-1/-2", "above_valence_band_eV": 4.9, "below_conduction_band_eV": 0.42}], "formation_energy_with_fermi_level_at_valence_band_top_eV": {"+1": -3.11, "0": 1.03, "-1": 5.6, "-2": 10.5}, "formation_energy_with_fermi_level_in_mid_gap_eV": -0.45, "growth_for_these_energies": {"favours_the_defect": "most", "chemical_potentials_from_elements_at_0_K_eV": {"W": 0.0, "Nb": -2.05}, "in_equilibrium_with": ["the phases into which the crystal would decompose, in its place", "elemental W", "solid CaO from the Materials Project", "solid Ca₄Nb₂O₉ from the Materials Project", "solid Ca₃WO₆ from the Materials Project"]}, "unpaired_electrons": {"+1": 0, "0": 1, "-1": 2, "-2": 3}, "capture_of_a_carrier": {"charge_before": 0, "captures": "hole", "zero_phonon_line_eV": 4.14, "relaxation_energy_eV": 1.04, "mean_phonon_energy_meV": 79, "huang_rhys_factor": 13.1, "classical_barrier_to_nonradiative_capture_eV": 2.32, "emission_peak_if_radiative_eV": 3.11, "emission_width_at_300_K_eV": 0.71}}, "ground_state": {"method": "r²SCAN", "program": "our DFT code", "energy_above_hull_meV_per_atom": 60, "magnetic_order": "none"}, "notes_on_the_results": {"notes": ["Charges from +1 to −3 were calculated, in a supercell of 60 atoms whose images lie 10.1 Å apart. There, at one mean-value k-point, away from Γ, VASP relaxed 22 defect structures with PBEsol, and then, with r²SCAN, the best at each charge that the defect held. A relaxation stops, often at its first step in the second functional, once it is predicted to gain under 4 meV more in the first or 8 meV in the second, and that gain is counted. One that runs out of steps may have up to 50 meV left. The size correction (after Kumagai and Oba) uses a static permittivity of 21.", "Aligned by the mean electrostatic potential, HSE06's valence-band top lies 0.71 eV below r²SCAN's, and its conduction-band bottom 0.42 eV above r²SCAN's, whose gap is 4.20 eV with the supercell's settings. Unless it is said below, a deep level stays put while those edges move, so its depth changes by that edge's shift.", "The formation energies and levels are from single points in our DFT code with r²SCAN, at the same k-point, on the structures that VASP relaxed: the perfect cell's and the defect's at charges of +1, 0, −1 and −2. The elements' energies are our DFT code's too, as the chemical potentials are. The structures, the spins, the orbitals that decide which states count and the relaxation that follows a capture are VASP's. So are r²SCAN's own gap and band edges above, and the energy by which the perfect crystal traps a carrier, which therefore compares only roughly with the energies here. Any other structure's energy is VASP's, plus the two codes' difference at the nearest of those charges.", "At a charge of +1, it has 6 O at 1.88 to 2.01 Å, where Nb had 6 O at 1.95 to 2.09 Å. At a charge of 0, with one unpaired electron and 80% of the atoms' spin on one W, it has 6 O at 1.88 to 2.07 Å, where Nb had 6 O at 1.95 to 2.09 Å. At a charge of −1, with two unpaired electrons and 84% of the atoms' spin on one W, it has 6 O at 1.99 to 2.10 Å, where Nb had 6 O at 1.95 to 2.09 Å. At a charge of −2, with three unpaired electrons and 81% of the atoms' spin on one W, it has 6 O at 2.11 to 2.14 Å, where Nb had 6 O at 1.95 to 2.09 Å.", "These energies put the crystal 56 meV per atom above its competing phases of other formulas, so it is taken as level with them, which narrows the chemical potentials' range or fixes them.", "At a charge of 0 the defect can capture a hole from the valence-band top, which frees 4.14 eV. The atoms then move, by 2.5 amu^½ Å in mass-weighted distance, and give 1.04 eV to phonons, so the emission peaks at 3.11 eV. Of that relaxation, 0.39 eV is the correction for the cell's size, mostly for the ions' polarisation beyond it. The motion and its forces are only those within the cell. By the forces that set off that motion, the phonons' mean energy is 79 meV, and so the Huang–Rhys factor is 13. That makes the band 0.67 eV wide at half its height in the cold, and 0.71 eV at 300 K. The two states' parabolas cross 2.3 eV up, which is the classical barrier to capture without light. Any error in HSE06's gap passes into these energies. Stiff modes rule the phonons' mean energy, so the Huang–Rhys factor is a lower bound. This isn't the light of a transition within W's own d or f shells, which wasn't calculated. The hole is taken from its band's edge, though by this method it first traps itself in this crystal, by 0.74 eV, which would lower the zero-phonon line by as much. In our tests in GaN, this method's emission peaks were 0.15 to 0.9 eV too low.", "O₂ is taken as no richer than at 1000 K and 1 bar, and all else is at 0 K. With the Fermi level less than 3.11 eV above the valence-band top, or less than 0.07 eV below the conduction-band bottom, its energy is below zero, so it would form until it had pushed the Fermi level back. No growth is in equilibrium with so unstable a crystal. Its own atoms' chemical potentials are on average 0.06 eV higher than those that are used, and one element's may be many times that, which would shift the formation energies, but not the levels.", "By this method, the last electron at a charge of −1 and −2 is bound hardly more deeply, if at all, than one that traps itself in the perfect crystal, which gains 0.79 eV with its self-interaction avoided. So it may belong or pass to the host, and those charges may not be stable. Each charge's spin was chosen at a k-point that splits degenerate levels, and in PBEsol unless another came close there, so a higher one may be the true one. Only the nearest neighbours are listed, so longer bonds may be left out. In such a compound of Nb, HSE06's gap may be too wide as well as too narrow, and the levels' depths err with it. The edges' error also passes into the formation energies of charged states, and of those with a shallow or localised carrier."]}, "run_times": {"this_property": ["Our DFT code, r²SCAN single point (10 atoms, 4×4×4 k-mesh): 8 s on 4 vCPUs (AMD EPYC).", "Our DFT code, HSE06 single point with band energies (10 atoms, 50 k-points, bands at 6 k-points): 46 s on 16 vCPUs (AMD EPYC).", "Our DFT code, r²SCAN single point with band energies (10 atoms, 5×5×5 k-mesh, bands at 4 k-points): 9 s on 4 vCPUs (AMD EPYC).", "Our DFT code, r²SCAN DFPT Γ-point phonons, permittivity and Born charges with their ground state (10 atoms, 4×4×4 k-mesh, further k-points of its own for the field's response): 19 s on 16 vCPUs (AMD EPYC).", "pydefect, finite-size charge corrections, 26 runs: 2 to 3 s each on 4 vCPUs (Intel Xeon), summing to 54 s.", "Our DFT code, r²SCAN single point, 5 runs (60 atoms, 1 k-point): from 20 s to 1.9 min (spin-polarised) on 4 vCPUs (Intel Xeon), summing to 4.9 min.", "Its runs, timed or not, include those on the perfect crystal, and any on an element, but not those behind its hull of competing phases."]}}